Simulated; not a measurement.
{"formula": "EuAl2As2O7", "space_group": "R32", "property": "Bader charges", "method": {"name": "r²SCAN, with Bader's analysis of the density", "program": "our DFT code", "known_error": "In our tests on over 100 crystals, our DFT code's and VASP's mean charges of an element differed by 0.01 e in the median, and by about 0.3 e at most, in perchlorates, where our DFT code's match a calculation with all the electrons."}, "notes": ["Sites are numbered by element in the order of the structure's list, and are given only where an element's atoms differ by 0.05 e or more.", "A Bader charge is not an oxidation state: in a salt it's usually smaller, and in an alloy it also counts how the atoms share the space.", "Our own script averages the atoms' charges, and gives any maximum of the density on a bond between two like atoms of a non-metal or metalloid to those atoms.", "The remaining notes are on the crystal's structure and ground state.", "r²SCAN can make the volume of a compound of divalent Eu 5% too small.", "r²SCAN puts europium's filled 4f states too high, so the real gap may be much wider than r²SCAN's.", "r²SCAN can choose the wrong magnetic order, or give one to a crystal that really has none."], "caution": "The crystal's structure or ground state is in some doubt; see the notes after the results.", "structure": {"cell": {"a": 5.196, "c": 23.513}, "sites": [["Eu", "3a", 0, 0, 0], ["Al", "6c", 0, 0, 0.428], ["As", "6c", 0, 0, 0.2285], ["O", "3b", 0, 0, 0.5], ["O", "18f", 0.0124, 0.4038, 0.9337]], "relaxed_in": "r²SCAN", "starting_structure": "a calculated one from the Open Quantum Materials Database"}, "values": {"mean_charges_e": {"Eu": 1.7, "Al": 2.56, "As": 1.77, "O": -1.48}, "charges_of_unlike_sites_e": {"O1": -1.69, "O2": -1.45}, "mean_basin_volumes_Å3": {"Eu": 19.9, "Al": 3.5, "As": 18.9, "O": 16.9}}, "ground_state": {"method": "r²SCAN", "program": "our DFT code", "energy_above_hull_meV_per_atom": 40, "magnetic_order": "ferromagnetic", "kind_of_order_is_decided_in_this_method": false}, "notes_on_the_results": {"notes": ["The remaining notes are on the crystal's structure and ground state.", "The magnetic order is undecided, since the lowest states are too close to rank with confidence."]}, "run_times": {"this_property": ["Our DFT code, r²SCAN single point with Bader charges (12 atoms, 196 k-points, spin-polarised): 87 s on 4 vCPUs (Intel Xeon)."]}}